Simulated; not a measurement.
{"formula": "Cu2ZrF8", "space_group": "I222", "property": "electric field gradients and quadrupole couplings", "method": {"name": "r²SCAN+U (U = 3 eV on Cu)", "program": "dft", "known_error": "In our tests on 74 crystals, none a known magnet or with a U, 83 quadrupole couplings lay typically 10% from the measured ones, but small ones can be far off, and in four salts with nearly degenerate d orbitals Fe's Mössbauer splittings were mostly 1.6 to 3 times too large."}, "notes": ["The gradients are for atoms at rest. Vzz is the tensor's principal value of largest size. A coupling is the size of eQVzz/h, for the isotope's tabulated quadrupole moment Q (Stone, IAEA, INDC(NDS)-0833, 2021). A site's number counts its element's sites in the structure's order.", "The gradients are those of the magnetic state, whose order, uneven filling of the orbitals or slight distortion can give a site a gradient or an asymmetry that the structure's symmetry forbids. Where it makes a site's atoms differ, the largest is given. An NQR line leaves out the hyperfine field of that order, which would split it.", "The remaining notes are on the crystal's structure and ground state.", "In our tests on five chlorides and bromides, the gap in r²SCAN with a U was up to 1.5 eV too narrow. We have tested no fluoride, whose gap may be several eV too narrow.", "r²SCAN+U can choose the wrong magnetic order, or give one to a crystal that really has none."], "caution": "The crystal's structure or ground state is in some doubt; see the notes after the results.", "structure": {"cell": {"a": 5.043, "b": 5.401, "c": 9.962}, "sites": [["Cu", "4i", 0, 0, 0.2784], ["Zr", "2b", 0.5, 0, 0], ["F", "8k", 0.184, 0.1953, 0.5931], ["F", "8k", 0.2314, 0.1391, 0.8534]], "relaxed_in": "r²SCAN+U (U = 3 eV on Cu)", "starting_structure": "a calculated one from the Alexandria database"}, "values": {"sites": {"Cu": {"Vzz_1e21_V_per_m2": -20.2, "asymmetry": 0.06, "Vzz_axis": "at 84° to its shortest bond (to F)", "isotope": "63Cu", "quadrupole_coupling_size_MHz": 107, "highest_NQR_line_MHz": 53.8}, "Zr": {"Vzz_1e21_V_per_m2": -7.25, "asymmetry": 0.65, "isotope": "91Zr", "quadrupole_coupling_size_MHz": 30.9, "highest_NQR_line_MHz": 8.65}, "F1": {"Vzz_1e21_V_per_m2": 9.99, "asymmetry": 0.56}, "F2": {"Vzz_1e21_V_per_m2": 9.39, "asymmetry": 0.27}}}, "ground_state": {"method": "r²SCAN+U", "program": "dft", "energy_above_hull_meV_per_atom": 37, "magnetic_order": "antiferromagnetic"}, "notes_on_the_results": {"notes": ["Among the atoms of Cu, Vzz lies along 2 different directions.", "By Löwdin's projections, Cu's d orbitals hold 9.14 electrons, and dxy + dx²−y² − (dxz + dyz)/2 − dz² is −0.78, with z along the axis of Vzz. These counts move charge from anions to cations, so they compare only between sites with like neighbours, and to about 0.03 electron. A positive imbalance makes Vzz more positive, but uneven p orbitals, which aren't counted, often outweigh it.", "The remaining notes are on the crystal's structure and ground state.", "The electrons with a U may settle in several states, and this is the lowest that a search found in this cell."]}, "run_times": {"this_property": ["r²SCAN+U single point with electric field gradients (22 atoms, 150 k-points, spin-polarised): 39 s on 16 vCPUs (AMD EPYC).", "r²SCAN+U single point (22 atoms, 150 k-points, spin-polarised): 51 s on 16 vCPUs (AMD EPYC).", "Together these used 24 vCPU-minutes."]}}